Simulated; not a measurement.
{"formula": "CrMn4Ru", "space_group": "C2", "property": "magnetic moments under pressure", "method": {"name": "r²SCAN, from cells of slightly less and more volume with the shape and atoms relaxed, at 0 K", "program": "dft", "known_error": "In our tests of r²SCAN on three strongly magnetic metals, the net moment's fall with pressure was within 12% of the measured one in two of them, but three times too small in YFe₂, and in 29 crystals whose d ln m/d ln V was 1 or more, another meta-GGA found no magnetic order in half, and typically differed by a factor of two in the rest."}, "notes": ["r²SCAN can give V, Cr or Mn moments that are too large, or that the real metal lacks, and may then make it far too soft. In one test, on ten metals in which a third or more of the atoms were of those elements and had at least 1 μB, three bulk moduli were 24 to 43% below the measured ones, and the rest within 18%.", "The remaining notes are on the crystal's structure and ground state.", "r²SCAN puts the magnetic metals Cr, Fe and Co too low in energy beside many of their compounds, so one that has been made can seem unstable, most of all where that element is among its competing phases.", "r²SCAN can give a metal moments that are too large, or that the real one lacks, and can choose the wrong order.", "r²SCAN's large moments on Mn made several metals' volumes over 5% too large in our tests."], "caution": "Some of these results are doubtful; see the notes after them.", "structure": {"cell": {"a": 6.904, "b": 6.836, "c": 4.831, "beta": 132.78}, "sites": [["Cr", "2a", 0, 0, 0], ["Mn", "4c", 0.0648, 0.6268, 0.8046], ["Mn", "4c", 0.2478, 0.8912, 0.6947], ["Ru", "2b", 0, 0.2616, 0.5]], "relaxed_in": "r²SCAN", "starting_structure": "a calculated one from the Alexandria database"}, "values": {"log_moment_slope_with_log_volume": 0.96, "hydrostatic_bulk_modulus_GPa": 98.9}, "ground_state": {"method": "r²SCAN", "program": "dft", "energy_above_hull_meV_per_atom": 247, "magnetic_order": "antiferromagnetic"}, "notes_on_the_results": {"notes": ["With 2% less and more volume (steps of 0.02 in ln V), and the shape and atoms relaxed, in the same magnetic order, the pressure changes by +2.06 and −1.89 GPa, which is a bulk modulus of 98.9 GPa. Each 1% of volume changes a by 0.35%, b by 0.26% and c by 0.34%, and the angles too.", "The integral of the spin density's size, which is 3.04 μB per atom, changes by −1.98% when squeezed and by +1.88% when stretched, so d ln m/d ln V is 0.96.", "A small strain leads to a lower energy, so the structure may be unstable, and these results are for it with its symmetry kept.", "The remaining notes are on the crystal's structure and ground state.", "The crystal's relaxation began in space group F-43m with 6 atoms in the primitive cell, and didn't keep that symmetry."]}, "run_times": {"this_property": ["r²SCAN relaxation in a fixed cell, 9 runs (12 atoms, 500 k-points, spin-polarised): from 71 s (1 step) to 6.9 min (5 steps) on 16 vCPUs (Intel Xeon), summing to 27 min."]}}